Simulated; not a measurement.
{"formula": "Rb2PtSe2", "space_group": "Immm", "property": "lattice thermal conductivity", "of": {"temperature_K": 600}, "method": {"name": "the phonons' Boltzmann equation with three-phonon, four-phonon and isotope scattering, and wave-like tunnelling between branches, on forces from r²SCAN+rVV10", "program": "The DFT code, phono3py 4.13 and FourPhonon 1.3, with our own scripts for the force constants", "known_error": "In our test of r²SCAN near 300 K on 7 crystals with such strongly damped phonons, it was typically a factor of 1.4 from the measured value, and mostly too low."}, "notes": ["The crystal is taken as perfectly ordered, and any mixing of its elements on one kind of site, as in a solid solution, would usually lower the conductivity, and greatly if their masses differ widely.", "The conductivity is a mean over directions, for the perfect lattice as it is at 0 K, whether or not that survives to this temperature.", "The force constants were fitted to the forces in 138 randomly displaced supercells, with Born charges found by perturbation theory with r²SCAN.", "The strongest bonds set the cubic forces' share, which says little of a loosely held atom.", "The carriers' medians are weighted by the heat that each mode carries, and that of the free path needn't be the product of the other two. These medians follow whichever modes still carry the heat, so more scattering can raise them.", "The carriers' speed along a direction is only its part that way, and the figures that name no direction are of the mean.", "Branches are counted from the lowest at each wavevector.", "The phonons' mesh has 2,394 wavevectors, and a listed mode's share of the heat is that of all its equivalent wavevectors together. The modes nearest Γ also stand for the longer waves that the mesh misses, so their shares, and those of the lowest frequencies, depend on the mesh. The four-phonon rates are sampled at random, so the lifetime and share of a mode that is scattered mostly that way can be far off.", "Tunnelling between branches is in the conductivity, and is left out of the shares of the heat and of the medians.", "Wavevectors q are in the reciprocal axes of the conventional cell.", "The values leave out spin–orbit coupling.", "The remaining notes are on the crystal's structure and ground state.", "The gap in r²SCAN+rVV10 is typically 20 to 30% too narrow, by our tests."], "caution": "Some of these results are doubtful; see the notes after them.", "structure": {"cell": {"a": 3.78, "b": 7.55, "c": 10.059}, "sites": [["Rb", "4i", 0, 0, 0.3031], ["Pt", "2b", 0, 0.5, 0.5], ["Se", "4g", 0, 0.215, 0]], "relaxed_in": "r²SCAN+rVV10", "starting_structure": "a calculated one from the Materials Project"}, "values": {"conductivity_W_per_m_K": 1.3, "conductivity_by_axis_W_per_m_K": {"a": 2.4, "b": 0.71, "c": 0.79}, "isotopically_pure_conductivity_W_per_m_K": 1.3, "conductivity_in_100_nm_grains_W_per_m_K": 1.0, "conductivity_by_axis_within_one_100_nm_grain_W_per_m_K": {"a": 2.0, "b": 0.55, "c": 0.6}, "frequency_below_which_heat_is_carried_in_100_nm_grains_cm-1": {"50%": 46, "90%": 109}, "percent_of_heat_by_the_lowest_three_branches_in_100_nm_grains": 64, "lattice_thermal_diffusivity_mm2_per_s": 0.91, "isochoric_heat_capacity_MJ_per_m3_K": 1.43, "heat_carriers": {"median_free_path_nm": 8.9, "median_speed_km_per_s": 1.8, "median_lifetime_ps": 4.4, "percent_of_heat_capacity_that_carries_half_the_heat": 1.9}, "heat_carriers_along_the_best_direction": {"median_speed_km_per_s": 1.9, "median_lifetime_ps": 3.4, "percent_of_heat_capacity_that_carries_half_the_heat": 2.0}, "heat_carriers_along_the_worst_direction": {"median_speed_km_per_s": 1.1, "median_lifetime_ps": 6.2, "percent_of_heat_capacity_that_carries_half_the_heat": 0.45}, "frequency_below_which_heat_is_carried_cm-1": {"50%": 40, "90%": 94}, "percent_of_heat_by_frequency_cm-1": {"0 to 20": 23, "20 to 40": 27, "40 to 60": 21, "60 to 80": 14, "80 to 100": 6, "100 to 120": 2, "120 to 140": 3, "over 140": 3}, "percent_of_heat_by_branch": {"1": 23, "2": 22, "3": 26, "4": 5, "5": 4, "6": 5, "7 to 15": 15}, "modes_that_carry_the_most_heat": [{"branch": 3, "at": "q = (1/19, 0, 0)", "equivalent_wavevectors": 2, "frequency_cm-1": 20, "speed_km_per_s": 4.2, "lifetime_ps": 62, "percent_of_heat": 3.9}, {"branch": 3, "at": "q = (1/19, 0, 1/7)", "equivalent_wavevectors": 4, "frequency_cm-1": 21, "speed_km_per_s": 3.8, "lifetime_ps": 33, "percent_of_heat": 3.0}, {"branch": 1, "at": "q = (0, 1/9, 1/7)", "equivalent_wavevectors": 4, "frequency_cm-1": 11, "speed_km_per_s": 1.6, "lifetime_ps": 160, "percent_of_heat": 2.6}, {"branch": 3, "at": "q = (0, 0, 1/7)", "equivalent_wavevectors": 2, "frequency_cm-1": 14, "speed_km_per_s": 2.9, "lifetime_ps": 57, "percent_of_heat": 1.9}, {"branch": 3, "at": "q = (0, 1/9, 0)", "equivalent_wavevectors": 2, "frequency_cm-1": 14, "speed_km_per_s": 2.7, "lifetime_ps": 65, "percent_of_heat": 1.9}, {"branch": 2, "at": "q = (1/19, 0, 1/7)", "equivalent_wavevectors": 4, "frequency_cm-1": 14, "speed_km_per_s": 2.4, "lifetime_ps": 41, "percent_of_heat": 1.5}, {"branch": 2, "at": "q = (1/19, 0, 2/7)", "equivalent_wavevectors": 4, "frequency_cm-1": 21, "speed_km_per_s": 2.9, "lifetime_ps": 32, "percent_of_heat": 1.4}, {"branch": 2, "at": "q = (1/19, 1/9, 0)", "equivalent_wavevectors": 4, "frequency_cm-1": 13, "speed_km_per_s": 1.9, "lifetime_ps": 61, "percent_of_heat": 1.4}], "heat_capacity_weighted_anharmonic_linewidth_percent_of_frequency": 4.3, "cubic_forces_at_classical_thermal_displacements_percent_of_harmonic": 29, "four_phonon_percent_of_heat_carrying_phonons_scattering": 19, "tunnelling_percent_of_conductivity": 7}, "ground_state": {"method": "r²SCAN+rVV10", "program": "dft", "energy_above_hull_meV_per_atom": 0, "magnetic_order": "none"}, "notes_on_the_results": {"notes": ["The conductivity would be 28% higher without four-phonon scattering, and 2% lower in the relaxation-time approximation.", "Our own correction for the longest sound waves, which phono3py's mesh samples poorly, gives 8% of the conductivity.", "The grains' walls are taken to scatter every phonon. The conductivity in grains includes 0.10 W/(m K) of tunnelling, which was calculated again with the walls' scattering added to the modes' widths. The values by axis within one grain include tunnelling.", "Tunnelling isn't calculated again for the mean values without four-phonon scattering and with one isotope of each element, but is held at 0.10 W/(m K).", "By the fitted force constants, the lowest optical mode at Γ is 52 cm⁻¹, with 50% of its kinetic energy on Rb and 50% on Se; and the lowest mode of the waves that double the cell, at the zone-boundary point q = (0, 0, 1), is 25 cm⁻¹, moving the atoms mostly along a, with 40% of its kinetic energy on Pt, 35% on Se and 26% on Rb. Under 40 cm⁻¹ the fit can be off by tens of cm⁻¹, and can hide a weak instability. A mode can be low because its atoms are heavy, so these shares needn't show which atom is held most loosely.", "At 600 K its phonons are strongly damped. Heat then also shifts their frequencies, which is left out, and can change the value by a third or more.", "A separate calculation of its harmonic spectrum, by frozen waves, found no imaginary mode at its own wavevectors.", "The remaining notes are on the crystal's structure and ground state.", "Learned potentials relaxed some other structures of this formula and put them higher, and DFT didn't calculate them, so one may still be lower."]}, "run_times": {"this_property": ["Drawing of randomly displaced supercells: 1 s on 4 vCPUs (AMD EPYC).", "r²SCAN+rVV10 single point, 62 runs: from 15 s (20 atoms, 12 k-points) to 27 s (30 atoms, 6 k-points) on 4 vCPUs (AMD EPYC), summing to 21 min.", "r²SCAN+rVV10 single point, 80 runs: from 8 s (20 atoms, 18 k-points) to 27 s (30 atoms, 3×3×3 k-mesh) on 16 vCPUs (AMD EPYC), summing to 15 min.", "r²SCAN DFPT permittivity and Born charges with their ground state (5 atoms, 135 k-points, further k-points of its own for the field's response): 16 s on 16 vCPUs (AMD EPYC).", "phono3py and FourPhonon, phonon Boltzmann transport with three-phonon scattering and randomly sampled four-phonon processes, after a fit of force constants to given forces (5 atoms, 2,394 three-phonon q-points): 3.8 min on 16 vCPUs (Intel Xeon).", "Together these used 6.4 vCPU-hours."]}}